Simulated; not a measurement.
{"material": "amorphous SiO₂/largely crystalline HfO₂ with an oxide layer of B", "family": "dipole layers between amorphous silica and largely crystalline hafnia", "design": {"dopant": "B", "codopant": null, "share": 50}, "added_cations_1e14_per_cm2": {"B": 7.26}, "method": "Learned potentials made this structure. NEP89 quenched the two films, and PET-MAD relaxed them, and then, with every mass set to 25 u, melted the middle of the stack at 5000 K, held it at 3200 K for 4.5 ps, cooled it to 1400 K in 9 ps and then to 100 K, and relaxed it. r²SCAN at 500 eV (PAW, Γ point, dipole correction) then relaxed it for up to 12 steps, towards 0.12 eV/Å. Atoms tagged 0 stayed where the potentials put them, and those tagged 2 moved as one body. A threshold shift is the vacuum step of a blank, which is the same stack with a layer of HfO₂, less this stack's.", "check_against_measurements": "This method missed its check: for six elements, differences between mean shifts were 0.32 V off, where 0.25 was allowed and predicting no change gives 0.44. That supports a large change's direction, and not its size. The other quantities are unchecked. No measured shift was compared for B.", "limits": "There is no silicon channel, gate metal or fixed charge, and the layer was put at the interface by hand. The potentials have no explicit long-range electrostatics. PET-MAD's energies favour large dipoles more than r²SCAN's do, so it probably exaggerates differences between layers. The slab's free faces can set its gap.", "note": "This is one small glass. Its step scatters by about 0.8 V from glass to glass, so only the mean of many is a prediction. A state's shares are as the DFT code divides it among the atoms, and another division would give other shares.", "caution": "Some of these results are doubtful; see the notes after them.", "zero_of_the_shifts": "The blank only adds HfO₂ to HfO₂, which should shift nothing, yet its vacuum step lies 0.26 ± 0.05 V from that of the stack with no layer, for an unknown cause. So the zero of these shifts is unsure by about that much, and those from the blank were mostly more negative than the measured ones. This layer's mean shift is negative from the blank and positive from the stack with no layer, so the calculation doesn't show which way it moves a threshold.", "threshold_shift_of_all_cells_V": {"mean": -0.07, "standard_error": 0.08, "cells": 127, "mean_from_the_stack_with_no_layer": 0.189}, "r2SCAN": {"vacuum_step_hafnia_less_silica_eV": -1.68, "slab_gap_eV": 3.971, "highest_filled_state_shares": {"O": 0.95, "Si": 0.0, "Hf": 0.04, "B": 0.01}, "lowest_empty_state_shares": {"O": 0.39, "Si": 0.0, "Hf": 0.61, "B": 0.0}, "threshold_shift_V": 0.058, "largest_force_left_eV_per_angstrom": 0.095, "dopants": {"B": {"effective_coordination_number": 2.78, "oxygen_bond_angstrom": 1.354, "share_of_its_oxygens_on_Si": 0.06, "share_of_its_oxygens_on_Hf": 0.76}}, "Si_O_Si_bridges": 47, "oxygens_on_one_Si": 2, "O_O_bonds": 0}, "structure_from_the_learned_potentials": {"cell_angstrom": [10.5, 10.5, 29.0], "elements": "O Si O Si O O O Si Si Si Si O O O O O O O Si O O O O O O O O Si Si O O O Si Si Si Si O O O O O Si O Si Si O O Si O O O Si Si Si O O Si O O O O O O O O O O Si Si O O Si O O O O Hf O Hf O Hf O O O O O O O Hf O O O O Hf O Hf Hf Hf Hf Hf O O O O O O O O Hf Hf O O O O O O O O Hf Hf O O Hf O Hf O O Hf O Hf O Hf O O Hf O Hf O Hf Hf O Hf O O O O O B B B O O B B O O B O O B O O B O", "tags": "11100011011101111000110011011101001011001111000111100000000100000100000112211211111112122112122122112222121111211122211212222222211211212212112211111111111111111111", "positions_angstrom": [[8.272, 5.276, 12.351], [3.469, 1.989, 12.223], [6.63, 2.452, 10.354], [8.991, 2.382, 6.59], [5.299, 9.043, 7.489], [9.316, 6.219, 5.504], [2.547, 0.807, 12.879], [8.915, 0.692, 11.751], [4.609, 7.704, 8.072], [1.972, 4.575, 11.821], [6.445, 2.402, 12.003], [1.74, 10.484, 10.525], [9.418, 9.768, 7.851], [10.438, 1.117, 12.176], [6.922, 5.567, 9.793], [2.472, 5.864, 12.67], [4.377, 5.123, 9.764], [3.86, 3.095, 8.377], [1.38, 1.75, 6.949], [6.755, 5.609, 5.496], [2.794, 3.397, 12.619], [4.928, 7.592, 9.669], [10.026, 8.776, 5.503], [5.055, 3.831, 6.237], [6.319, 3.83, 12.784], [8.739, 0.977, 10.156], [8.08, 2.36, 7.944], [5.49, 6.157, 10.258], [9.699, 5.554, 11.699], [10.015, 7.061, 12.21], [10.437, 7.407, 7.701], [7.725, 1.508, 12.515], [5.292, 5.45, 6.17], [2.692, 6.386, 6.521], [2.676, 0.92, 9.617], [8.342, 5.941, 9.13], [5.699, 6.23, 11.866], [9.562, 5.52, 10.07], [0.071, 2.704, 6.862], [8.96, 0.892, 5.885], [2.078, 4.421, 10.17], [1.29, 0.191, 12.07], [0.348, 4.491, 12.037], [10.111, 8.57, 11.716], [9.948, 10.167, 6.353], [8.339, 5.241, 7.689], [8.464, 3.611, 5.671], [7.512, 1.558, 9.264], [0.867, 9.202, 12.538], [8.841, 9.569, 12.017], [3.466, 7.606, 15.06], [4.161, 2.634, 6.855], [5.199, 0.071, 8.004], [8.218, 5.172, 6.07], [0.951, 0.298, 6.35], [2.693, 2.35, 6.183], [10.4, 7.28, 6.071], [2.547, 5.174, 7.614], [3.906, 0.121, 8.982], [10.344, 8.596, 10.105], [8.208, 7.57, 8.97], [5.4, 6.366, 7.537], [3.919, 6.022, 5.486], [6.625, 0.3, 8.711], [1.715, 1.569, 8.512], [3.309, 1.99, 10.621], [4.995, 1.237, 6.878], [9.597, 8.398, 8.701], [3.162, 4.442, 8.942], [3.12, 7.67, 7.415], [1.366, 6.71, 5.669], [6.737, 5.406, 12.812], [6.689, 6.187, 14.238], [1.794, 9.634, 23.509], [1.794, 6.136, 23.514], [8.825, 1.226, 15.33], [2.838, 4.504, 19.715], [1.792, 2.633, 23.51], [3.132, 3.089, 17.004], [10.235, 7.654, 17.852], [9.754, 0.971, 19.316], [2.832, 6.46, 19.635], [6.106, 2.628, 19.776], [2.656, 2.584, 20.257], [5.197, 9.769, 19.759], [4.199, 4.386, 21.5], [1.608, 3.954, 18.122], [9.448, 4.391, 21.499], [2.944, 7.884, 23.085], [4.06, 1.4, 18.195], [7.973, 0.406, 18.938], [9.452, 7.883, 21.5], [4.702, 10.329, 15.396], [2.941, 0.884, 23.082], [6.719, 0.886, 21.696], [1.145, 9.263, 17.963], [0.358, 9.634, 21.98], [5.609, 6.135, 21.984], [4.21, 7.817, 19.345], [9.055, 7.389, 19.484], [9.445, 0.89, 21.497], [1.474, 4.386, 21.695], [9.485, 9.638, 23.448], [9.483, 2.638, 23.45], [4.282, 4.169, 18.372], [9.486, 6.135, 23.456], [0.49, 5.335, 14.702], [2.927, 1.396, 15.881], [3.018, 0.77, 19.686], [6.308, 4.527, 19.006], [6.723, 4.387, 21.694], [6.415, 1.67, 16.864], [8.267, 5.458, 19.223], [2.726, 9.526, 16.403], [4.195, 0.885, 21.5], [7.046, 6.135, 23.513], [4.236, 9.636, 23.458], [9.141, 2.712, 17.919], [10.022, 4.348, 18.909], [8.19, 0.886, 23.082], [10.317, 9.45, 19.689], [4.236, 6.133, 23.453], [8.195, 7.885, 23.084], [1.478, 7.885, 21.694], [2.941, 4.383, 23.084], [7.042, 2.637, 23.511], [6.726, 7.884, 21.696], [5.605, 2.637, 21.984], [7.044, 9.634, 23.51], [6.102, 0.879, 18.611], [6.816, 4.369, 17.174], [5.606, 9.634, 21.985], [5.565, 6.241, 19.839], [0.16, 6.05, 19.867], [0.356, 2.636, 21.981], [10.132, 5.472, 16.916], [8.193, 4.386, 23.083], [1.47, 0.885, 21.693], [7.884, 2.903, 16.398], [0.358, 6.136, 21.984], [10.494, 2.728, 19.981], [2.379, 5.963, 14.683], [4.2, 7.891, 21.503], [4.232, 2.635, 23.452], [7.538, 8.131, 18.45], [1.209, 0.727, 18.497], [10.204, 10.055, 16.59], [3.453, 0.164, 15.89], [10.034, 4.922, 15.527], [6.67, 7.312, 15.008], [7.286, 7.28, 16.248], [6.363, 9.416, 16.844], [7.087, 8.262, 17.194], [9.529, 0.382, 15.922], [1.438, 7.076, 16.447], [6.063, 8.506, 14.65], [5.706, 9.436, 15.6], [5.042, 1.716, 12.484], [4.131, 7.831, 17.348], [3.44, 8.212, 16.248], [9.03, 4.105, 15.26], [2.602, 9.202, 19.311], [0.311, 6.701, 17.028], [3.202, 4.425, 15.599]]}, "structure_after_r2SCAN": {"cell_angstrom": [10.5, 10.5, 29.0], "elements": "O Si O Si O O O Si Si Si Si O O O O O O O Si O O O O O O O O Si Si O O O Si Si Si Si O O O O O Si O Si Si O O Si O O O Si Si Si O O Si O O O O O O O O O O Si Si O O Si O O O O Hf O Hf O Hf O O O O O O O Hf O O O O Hf O Hf Hf Hf Hf Hf O O O O O O O O Hf Hf O O O O O O O O Hf Hf O O Hf O Hf O O Hf O Hf O Hf O O Hf O Hf O Hf Hf O Hf O O O O O B B B O O B B O O B O O B O O B O", "tags": "11100011011101111000110011011101001011001111000111100000000100000100000112211211111112122112122122112222121111211122211212222222211211212212112211111111111111111111", "positions_angstrom": [[8.269, 5.094, 12.259], [3.437, 1.914, 12.22], [6.612, 2.408, 10.341], [8.991, 2.382, 6.59], [5.299, 9.043, 7.489], [9.316, 6.219, 5.504], [2.52, 0.724, 12.856], [8.895, 0.631, 11.737], [4.609, 7.704, 8.072], [1.958, 4.499, 11.766], [6.407, 2.305, 11.974], [1.727, 10.43, 10.501], [9.418, 9.768, 7.851], [10.419, 1.048, 12.154], [6.916, 5.562, 9.776], [2.518, 5.782, 12.57], [4.358, 5.124, 9.784], [3.86, 3.095, 8.377], [1.38, 1.75, 6.949], [6.755, 5.609, 5.496], [2.738, 3.317, 12.612], [4.932, 7.584, 9.67], [10.026, 8.776, 5.503], [5.055, 3.831, 6.237], [6.264, 3.728, 12.743], [8.735, 0.948, 10.148], [8.08, 2.36, 7.944], [5.488, 6.149, 10.257], [9.69, 5.485, 11.663], [9.924, 6.998, 12.206], [10.437, 7.407, 7.701], [7.695, 1.434, 12.503], [5.292, 5.45, 6.17], [2.692, 6.386, 6.521], [2.657, 0.891, 9.611], [8.342, 5.941, 9.13], [5.725, 6.172, 11.866], [9.578, 5.51, 10.037], [0.071, 2.704, 6.862], [8.96, 0.892, 5.885], [2.057, 4.349, 10.131], [1.265, 0.116, 12.044], [0.343, 4.428, 11.985], [10.07, 8.507, 11.711], [9.948, 10.167, 6.353], [8.339, 5.241, 7.689], [8.464, 3.611, 5.671], [7.52, 1.544, 9.253], [0.833, 9.132, 12.527], [8.802, 9.51, 11.999], [3.647, 7.286, 14.919], [4.161, 2.634, 6.855], [5.199, 0.071, 8.004], [8.218, 5.172, 6.07], [0.951, 0.298, 6.35], [2.693, 2.35, 6.183], [10.4, 7.28, 6.071], [2.547, 5.174, 7.614], [3.906, 0.121, 8.982], [10.342, 8.559, 10.11], [8.208, 7.57, 8.97], [5.4, 6.366, 7.537], [3.919, 6.022, 5.486], [6.625, 0.3, 8.711], [1.715, 1.569, 8.512], [3.284, 1.954, 10.623], [4.995, 1.237, 6.878], [9.597, 8.398, 8.701], [3.162, 4.442, 8.942], [3.12, 7.67, 7.415], [1.366, 6.71, 5.669], [6.752, 5.272, 12.748], [6.788, 5.934, 14.218], [1.981, 9.184, 23.335], [1.982, 5.687, 23.339], [9.025, 0.799, 15.147], [3.034, 4.054, 19.557], [1.98, 2.184, 23.335], [3.291, 2.716, 16.826], [10.324, 7.257, 17.69], [9.952, 0.529, 19.135], [3.02, 6.01, 19.496], [6.309, 2.2, 19.595], [2.848, 2.138, 20.12], [5.374, 9.33, 19.603], [4.386, 3.937, 21.325], [1.793, 3.52, 17.977], [9.636, 3.942, 21.324], [3.132, 7.435, 22.91], [4.248, 0.965, 18.02], [8.17, -0.008, 18.761], [9.64, 7.434, 21.326], [4.881, 10.021, 15.33], [3.128, 0.435, 22.908], [6.907, 0.437, 21.522], [1.325, 8.803, 17.816], [0.546, 9.185, 21.806], [5.797, 5.686, 21.81], [4.385, 7.38, 19.192], [9.204, 6.945, 19.344], [9.633, 0.441, 21.323], [1.661, 3.937, 21.521], [9.672, 9.189, 23.274], [9.67, 2.189, 23.275], [4.467, 3.734, 18.192], [9.674, 5.686, 23.281], [0.604, 5.162, 14.564], [3.052, 1.032, 15.721], [3.202, 0.333, 19.504], [6.488, 4.091, 18.815], [6.911, 3.938, 21.519], [6.635, 1.278, 16.698], [8.43, 5.026, 19.061], [2.913, 9.167, 16.28], [4.382, 0.436, 21.325], [7.233, 5.686, 23.338], [4.423, 9.187, 23.283], [9.319, 2.313, 17.725], [10.186, 3.902, 18.759], [8.378, 0.437, 22.907], [10.505, 9.016, 19.539], [4.423, 5.684, 23.278], [8.382, 7.436, 22.909], [1.666, 7.436, 21.519], [3.129, 3.934, 22.909], [7.23, 2.188, 23.336], [6.913, 7.435, 21.521], [5.793, 2.188, 21.809], [7.232, 9.185, 23.336], [6.294, 0.438, 18.416], [7.021, 3.964, 16.985], [5.794, 9.185, 21.81], [5.744, 5.793, 19.665], [0.334, 5.618, 19.682], [0.543, 2.187, 21.806], [10.343, 5.067, 16.791], [8.38, 3.937, 22.909], [1.657, 0.436, 21.518], [8.081, 2.513, 16.194], [0.545, 5.687, 21.809], [10.679, 2.283, 19.807], [2.526, 5.675, 14.583], [4.388, 7.442, 21.328], [4.42, 2.186, 23.278], [7.658, 7.764, 18.414], [1.411, 0.278, 18.329], [10.364, 9.655, 16.481], [3.612, -0.183, 15.781], [10.215, 4.602, 15.383], [6.838, 7.057, 14.967], [7.444, 6.984, 16.202], [6.526, 9.112, 16.811], [7.24, 7.944, 17.156], [9.716, -0.035, 15.766], [1.632, 6.739, 16.416], [6.295, 8.268, 14.584], [5.905, 9.164, 15.542], [5.009, 1.621, 12.471], [4.337, 7.472, 17.193], [3.646, 7.883, 16.109], [9.268, 3.727, 15.098], [2.77, 8.749, 19.171], [0.472, 6.313, 16.922], [3.314, 4.09, 15.459]]}, "notes_on_the_results": {"known_limit": "The melt's height was fixed by an assumed volume for each oxide, mostly near its crystal's, so the added thickness largely repeats that input, and says little about which volumes suit a glass. Also, the blank's own HfO₂ opens about two Si–O–Si bridges a cell, and leaves about four more oxygens on one Si, so a gain in bridges against the blank needn't mean that a layer makes any. "}, "run_times": ["melt and quench of 2 cells with the learned potential PET-MAD, 64 runs (164 atoms): 2,351 to 4,803 s each on 4 vCPUs (AMD EPYC, Intel Xeon).", "r²SCAN relaxation, 128 runs (164 atoms): 96 to 655 s each on 16 vCPUs (AMD EPYC, Intel Xeon).", "HSE06 single point, 4 runs (164 atoms): 414 to 902 s each on 16 vCPUs (AMD EPYC, Intel Xeon)."]}